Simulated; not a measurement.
{"what": "One Ar atom of 75 eV hits bare TiN(100), along the normal, as an ion from a plasma would", "aimed_at": "point 1 of an evenly scattered sequence", "series": "Other records change one of the energy, the projectile, the angle, the aim and the surface.", "method": "Born–Oppenheimer dynamics on r²SCAN forces from plane-wave PAW DFT in VASP, at a cutoff of 400 eV, with the PAW files Ti_sv_GW, N_GW_new and Ar_GW, the Γ point, Gaussian smearing of 0.2 eV and no dipole correction. Our script moved the atoms by velocity Verlet, with a varying time step. The slab was relaxed in r²SCAN, to forces of 0.03 eV/Å, and starts at rest, with no thermal or zero-point motion. The Ar arrives as a neutral atom with 75 eV far from the surface, and stands for an ion that has been neutralised on its way in. The atoms at the slab's back are on weak springs, with friction and a mass of at least 16 daltons, so that they take up the shock as a deep solid would. Atoms over 5.3 Å to the side of the first contact have a weaker friction, which takes up what would have spread sideways, unless the projectile has touched them or they're off their sites. Spin-polarised states are tried as atoms come loose, but only for H and for those with two or more unpaired electrons when free, and not always for fast ones, which can be taken out from 1 Å beyond a bond's length. If a trial's state is lower, and the atom or group that gains the moment is loose, that gets the difference back as motion, having been pulled back by too high a state. Otherwise the difference is lost. Whatever comes clear of the slab is taken out of the cell, and its energy is corrected for the rest of its way by calculating it and the slab apart. The run ends 60 fs after the last atom had 1 eV or was on its way out, or at a limit of time or steps. It goes on for up to 510 fs after the hardest collision while a halogen, or a projectile heavier than He, is driven in and most of the energy is potential, since it may then rebound. If a bond has changed, an atom other than H is over 2 Å from its place, or the slab has gained or lost an atom, it's then relaxed with its back held, which is a sudden quench.", "surface": "The slab was cut from the bulk crystal, with 4 atomic layers. The lowest 2 are held at the bulk's places. For this impact it was repeated sideways, to 2.5 times the area and thickened by 2.1 Å of its crystal. The cell is Ti₁₀₀N₁₀₀, over 178 Å², and 8.5 Å thick. Here only 40 atoms count as its back, and the rest are free.", "known_errors": "This is one trajectory, and no yield or mean. The first collision changes smoothly with the aim and the energy, but what leaves and what damage stays can change wholly with a shift of a few tenths of an Å, as a real surface's vibrations would bring. The surface is undamaged, where one under a plasma is soon disordered. The electrons stay in their ground state, so an ion's neutralisation energy and any heating of the electrons are left out. Along the part of its path that lies no more than 1 Å outside the slab, Lindhard and Scharff's formula puts the projectile's loss to them at 2.9 eV (4% of its energy), which is only a rough guide for so slow an atom. The usual cells' sizes and frictions were tested with the learned potential NEP89 and a ZBL repulsion, on 780 impacts of Ar at 25 to 75 eV on 13 surfaces, against cells of about 800 to 1,500 atoms, which for the amorphous ones were wider but no deeper. The projectile's fate was the same in 97%, and the energy that it kept differed by a mean 0.4% of the impact's. Where either cell lost an atom off its top, both lost as many in about 70%. The counts of broken bonds differed by 28% of their mean. This sort of impact hasn't been checked against measurements.", "doubts": ["Some of these results are doubtful; see the notes after them."], "depths": "Depths count down from the host's top, which is the highest atom of its own elements in the slab at rest, outside any loose molecule, and are negative above that. Bonds are judged by distance.", "first_atoms_near_the_line_of_flight_in_r²SCAN": [{"atom": "N", "depth_Å": 0.0, "off_the_line_by_Å": 1.08, "bonded_to": "5 Ti", "its_shortest_bond_Å": 2.12, "Bader_charge_e": -1.77}, {"atom": "Ti", "depth_Å": 0.18, "off_the_line_by_Å": 1.12, "bonded_to": "5 N", "its_shortest_bond_Å": 1.99, "Bader_charge_e": 1.83}, {"atom": "Ti", "depth_Å": 2.18, "off_the_line_by_Å": 1.08, "bonded_to": "6 N", "its_shortest_bond_Å": 2.11, "Bader_charge_e": 1.76}, {"atom": "N", "depth_Å": 2.16, "off_the_line_by_Å": 1.12, "bonded_to": "6 Ti", "its_shortest_bond_Å": 1.99, "Bader_charge_e": -1.83}], "outcome_in_r²SCAN": "The Ar is reflected, and keeps 5.90 eV (7.9% of its energy). Nothing else leaves within 702 fs. Once relaxed, atoms of the slab that have moved by over 1 Å: 2 N (the deepest began level with the host's top), of which 2 took a like atom's place. The furthest move is 2.99 Å. Bonds between its remaining atoms that are broken: 6 Ti–N. New ones: 6 Ti–N (2.11 to 2.18 Å). That is only a rearrangement, within 0.2 eV of the untouched slab's energy.", "the_trajectory_in_r²SCAN": {"fs": 702, "steps": 318, "the_projectile's_greatest_depth_Å": 1.29, "its_closest_approaches_Å": {"N": 1.44, "Ti": 1.43}, "what_came_clear": [{"what": "Ar", "through": "the top", "clear_after_fs": 246, "kinetic_energy_far_away_eV": 5.9, "degrees_from_the_normal": 22, "turned_by_degrees": 158, "cost_of_the_rest_of_its_way_when_taken_out_eV": 0.02}], "greatest_kinetic_energy_of_one_of_the_slab's_atoms_eV": {"Ti": {"in_the_trajectory": 17.15, "from_a_head-on_collision_of_two_free_atoms": 74.39}, "N": {"in_the_trajectory": 7.53, "from_a_head-on_collision_of_two_free_atoms": 57.66}}, "where_the_energy_is_at_the_end_eV": {"the_motion_of_all_that_left": 5.9, "the_motion_of_all_that_stayed": 11.31, "potential_energy": 10.62, "taken_up_by_friction": 45.71, "lost_by_the_total's_error": 1.46}, "some_steps": {"columns": ["fs", "the projectile's depth, Å", "its kinetic energy, eV", "its nearest atom, Å", "the slab's kinetic energy, eV", "the potential energy, eV"], "rows": [[0.7, -3.92, 75.03, "N 4.07", 0.0, -0.03], [4.1, -3.27, 75.01, "N 3.44", 0.0, -0.03], [7.5, -2.62, 74.78, "N 2.84", 0.0, 0.18], [10.9, -1.97, 73.17, "N 2.26", 0.02, 1.76], [14.5, -1.32, 65.17, "N 1.76", 0.42, 9.35], [18.4, -0.69, 44.18, "Ti 1.47", 4.17, 26.66], [19.2, -0.56, 39.08, "Ti 1.43", 6.47, 29.51], [23.3, -0.08, 28.67, "N 1.46", 21.43, 24.71], [73.4, 1.04, 0.42, "N 2.14", 21.28, 52.3], [142.7, -0.23, 2.53, "Ti 2.17", 30.7, 32.84], [199.8, -2.53, 5.8, "Ti 2.98", 17.68, 37.64], [235.9, -4.31, 5.92, "Ti 4.32", 22.1, 29.68], [276.9, null, null, null, 19.34, 29.17], [687.7, null, null, null, 10.81, 11.71]]}}, "the_hardest_collision": {"about": "The step with the greatest force on the projectile, before anything had left. Its potential energy counts from the slab at rest and the projectile far away, and is a single point in each method on r²SCAN's structures. ", "fs": 19.2, "depth_Å": -0.56, "nearest_atom": "Ti", "distance_Å": 1.43, "r²SCAN_force_eV_per_Å": 59.3, "the_projectile's_kinetic_energy_eV": 39.08, "potential_energy_eV": {"r²SCAN": 29.5, "r²SCAN+rVV10": 29.29, "PBEsol": 28.0, "RPBE": 30.08}, "the_methods'_spread": "2.08 eV, which is 3% of the impact's energy"}, "afterwards": {"about": "The slab was relaxed in r²SCAN to forces of 0.07 eV/Å, which can leave a few tenths of an eV of strain. The lasting energy is that of this slab, and of each atom or group that was taken out, relaxed and at rest, over the untouched slab's and the free projectile's. The other methods' are single points on r²SCAN's structures. One k-point couples the damage to its periodic images, so each method's value includes +0.01 eV, by which a shifted 2×2 mesh changes r²SCAN's on the same structures.", "lasting_energy_eV (negative is downhill)": {"r²SCAN": 0.01, "r²SCAN+rVV10": 0.01, "PBEsol": 0.0, "RPBE": 0.03}, "methods_on_its_sign": "too near zero to tell", "the_furthest_moves_of_over_1_Å": ["N from -1.04 -0.31 0.00 to -3.15 -2.43 0.00", "N from -3.15 -2.43 0.00 to -1.04 -0.31 0.00"]}, "starting_structure": {"about": "36 atoms at and beneath the first contact, relaxed in r²SCAN. All places are in Cartesian Å, with x and y from the aim, and z from the host's top. The line of flight crosses x = y = 0 at z = 1.98.", "cell": [[12.673, 4.224, 0.0], [-4.224, 12.673, 0.0], [0.0, 0.0, 22.5]], "atoms": ["N -1.04 -0.31 0.00", "N 1.08 1.80 0.00", "N 1.08 -2.43 0.00", "N 3.19 -0.31 0.00", "N -3.15 1.80 0.00", "N -3.15 -2.43 0.00", "N -1.04 3.91 0.00", "N -1.04 -4.54 0.00", "Ti 1.08 -0.31 -0.18", "Ti -1.04 1.80 -0.18", "Ti -1.04 -2.43 -0.18", "Ti -3.15 -0.31 -0.18", "Ti 3.19 1.80 -0.18", "Ti 3.19 -2.43 -0.18", "Ti 1.08 3.91 -0.18", "Ti 1.08 -4.54 -0.18", "Ti -3.15 3.91 -0.18", "N 1.08 -0.31 -2.16", "N -1.04 1.80 -2.16", "N -1.04 -2.43 -2.16", "N -3.15 -0.31 -2.16", "N 3.19 1.80 -2.16", "N 3.19 -2.43 -2.16", "N 1.08 3.91 -2.16", "Ti -1.04 -0.31 -2.18", "Ti 1.08 1.80 -2.18", "Ti 1.08 -2.43 -2.18", "Ti 3.19 -0.31 -2.18", "Ti -3.15 1.80 -2.18", "Ti -3.15 -2.43 -2.18", "Ti -1.04 3.91 -2.18", "Ti 1.08 -0.31 -4.26", "Ti -1.04 1.80 -4.26", "Ti -1.04 -2.43 -4.26", "N -1.04 -0.31 -4.28", "N 1.08 1.80 -4.28"]}, "notes_on_the_results": {"doubts": ["The run reached its limit of time at 702 fs, so more might yet have happened."]}, "run_times": ["r²SCAN relaxation in VASP, 2 runs (200 atoms): 3,911 to 8,617 s each on 32 vCPUs (AMD EPYC).", "single points of a free atom or molecule in VASP, in several spin states (r²SCAN) (1 atoms): 32 s on 16 vCPUs (AMD EPYC).", "a leg of a r²SCAN trajectory in VASP, 11 runs (201 atoms): 6,843 to 12,803 s each on 32 vCPUs (AMD EPYC, Intel Xeon).", "single points in VASP (r²SCAN, r²SCAN+rVV10, PBEsol, RPBE), 3 runs (200 to 201 atoms): 2,191 to 2,329 s each on 32 vCPUs (AMD EPYC).", "single points of a free atom or molecule in VASP, in several spin states (r²SCAN, r²SCAN+rVV10, PBEsol, RPBE) (1 atoms): 54 s on 16 vCPUs (AMD EPYC).", "r²SCAN relaxation in VASP, after an impact (200 atoms): 3,110 s on 32 vCPUs (AMD EPYC).", "single point in VASP (r²SCAN), 2 runs (200 atoms): 4,312 to 5,166 s each on 32 vCPUs (AMD EPYC).", "r²SCAN single point in VASP, with Bader's charges by critic2 (200 atoms): 1,158 s on 32 vCPUs (AMD EPYC)."]}